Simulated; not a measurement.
{"formula": "InSe", "space_group": "Pmmn", "property": "Bader charges", "method": {"name": "r²SCAN+rVV10, with Bader's analysis of the density", "program": "our DFT code", "known_error": "In our tests on over 100 crystals, our DFT code's and VASP's mean charges of an element differed by 0.01 e in the median, and by about 0.3 e at most, in perchlorates, where our DFT code's match a calculation with all the electrons."}, "notes": ["Sites are numbered by element in the order of the structure's list, and are given only where an element's atoms differ by 0.05 e or more.", "A Bader charge is not an oxidation state: in a salt it's usually smaller, and in an alloy it also counts how the atoms share the space.", "Our own script averages the atoms' charges, and gives any maximum of the density on a bond between two like atoms of a non-metal or metalloid to those atoms.", "Electrons between the atoms, as in an electride, count as an atom's unless the density has a maximum there."], "caution": "The crystal's structure or ground state is in some doubt; see the notes after the results.", "structure": {"origin_choice": 2, "cell": {"a": 4.088, "b": 14.727, "c": 5.464}, "sites": [["In", "2a", 0.25, 0.25, 0.2205], ["In", "4e", 0.25, 0.5467, 0.3324], ["Se", "2b", 0.25, 0.75, 0.4835], ["Se", "4e", 0.25, 0.1013, 0.9763]], "relaxed_in": "r²SCAN+rVV10", "starting_structure": "a calculated one from the Alexandria database"}, "values": {"mean_charges_e": {"In": 0.85, "Se": -0.85}, "charges_of_unlike_sites_e": {"In1": 1.13, "In2": 0.71}, "mean_basin_volumes_Å3": {"In": 22.6, "Se": 32.2}}, "ground_state": {"method": "r²SCAN+rVV10", "program": "our DFT code", "energy_above_hull_meV_per_atom": 72, "magnetic_order": "none"}, "notes_on_the_results": {"notes": ["The remaining notes are on the crystal's structure and ground state.", "The crystal lies 72 meV per atom above another structure of this formula, one from the Materials Project in space group R3m."]}, "run_times": {"this_property": ["Our DFT code, r²SCAN+rVV10 single point with Bader charges (12 atoms, 288 k-points): 24 s on 16 vCPUs (Intel Xeon)."]}}